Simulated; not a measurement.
{"step": "ScCl3* → ScCl2* + Cl*", "face": "Al₃Sc(111)", "about": "Part of a network of reactions for the thermal atomic layer deposition of Al3Sc on itself. The slab was cut from the crystal at rev-vdW-DF2's lattice (a = 4.094 Å), and is 7.3 Å thick, with its lowest 50% of atoms held and Al and Sc outermost. In rev-vdW-DF2 it had the lowest surface energy of 9 endings of 5 low-index faces that aren't polar, each in its smallest cell, at chemical potentials midway between those of the film's equilibria with its two neighbouring solids. In rev-vdW-DF2's tests of this slab with Cl, CO and an adatom, a finer k-mesh than the energies' moved an energy of adsorption by up to 0.03 eV (2.3%), a wider cell (where the site was the same) by 0.04 eV (2.8%), and more held layers by 0.11 eV (7.6%), where the percentages are of those energies' mean size.", "method": "Plane-wave PAW DFT in our DFT code. rev-vdW-DF2 made the structures and vibrations, from starts that learned potentials proposed, and r²SCAN+rVV10, optB88-vdW and RPBE are single points on those structures. optB88-vdW is close kin to rev-vdW-DF2, so their agreement shows little, and RPBE has no dispersion, so it binds large fragments too weakly. A star marks what is adsorbed. Each fragment is alone in its cell on a clean face, where a film that grows is crowded and rough. Energies are electronic, with no zero-point energy unless they say so. The slab is Al48Sc16, with its lowest 32 atoms held, in a cell of 1.16 nm² by 22.5 Å, with a dipole correction. Its k-mesh is 2×2 shifted for structures and 3×3 shifted for energies, which are extrapolated from a Gaussian smearing of 0.2 eV. Each energy had a search for lower electronic states. rev-vdW-DF2's also tested for a magnet, and the other methods have spin only where it found one. Wavenumbers are with the slab held still, so by the reduced mass the stretch of a bond to one of its atoms is too low, by up to about half where that atom is much the lighter. Reactants and products are each at their lowest found, and apart, from runs that aren't among those timed here. For a metal complex that any cycle doses, a whole silane, H2, O2, O3 and N2O, that is only among the forms in which it lands from the gas. Free molecules and solids were relaxed in rev-vdW-DF2 too, in cells and meshes of their own, and each method has one cutoff for them and the slab. Atoms count as bonded within 1.22 times the sum of their covalent radii plus 0.1 Å, and hollows of different stacking aren't told apart.", "search": "The learned potential PET-MAD began 18 scans and 40 guesses with the bonds half made, and refined the lowest, which it also tried at 24 other places. Another learned potential climbed from 32 copies of the lowest tops. DFT tried 3 of the lowest paths, and a lower one may exist. Moves between sites and conformers are taken to be faster than the step. One calculator jumped between all these structures, which is the likely cause of any warning on its trajectory's energy.", "known_errors": ["Against 15 barriers of small molecules on Ru, Rh, Ir and NiAl, derived from measurements (three are those of functionals that match molecular beams, one of them RPBE), the mean absolute error was 0.41 eV (46% of the mean size) in rev-vdW-DF2, 0.50 (55%) in r²SCAN+rVV10, 0.35 (39%) in optB88-vdW and 0.16 (18%) in RPBE. On average rev-vdW-DF2 put the 7 from the gas 0.56 eV (77%) too low, the 5 splittings on the surface 0.29 eV (31%) too low and the 3 recombinations 0.28 eV (22%) too high. In rev-vdW-DF2, 29 differences between them of over 0.2 eV (0.87 on average) were 58% off, and 86% had the right sign. So rev-vdW-DF2 missed our pass mark (0.2 eV and 25%, with differences under 50% off and 85% right in sign). RPBE met it. Trends between faces are barely tested. No measured case had a halogen, a precursor or a large ligand, or was on Mo or a silicide.", "In all 26 whole reactions that were checked against tabulated enthalpies (of metal halides, carbonyls and RuO₄), all four methods put the way from the gaseous precursor to the film too far uphill, by a mean 1.6 to 1.9 eV a molecule (47% to 57% of the mean size). Their spread doesn't show this error, and how it's shared among the steps is unknown.", "A random 162 steps were searched again on PET-MAD alone, about three times as hard and from another seed. In rev-vdW-DF2 its top was over 0.1 eV lower (about 14% of a typical barrier) in 24, and that much higher in 11. Only 10 of the lower ones were converged saddles that lead to the products, and those were at most 0.5 eV lower.", "As a test of the program alone, VASP made r²SCAN+rVV10 single points on the same structures for 1099 steps of smaller fragments without spin. Its barriers differed from our DFT code's by a mean 0.004 eV (0.6% of their mean size), and by at most 0.03."], "outcome": "The top is a saddle that was converged on DFT's forces, with a negative curvature along its mode. DFT relaxations from its two sides gave the structures before and after it. Those could stop at 0.05 eV/Å, so either may be a shelf and no true minimum.", "top_above_the_reactants_eV": {"rev-vdW-DF2": 0.69, "r²SCAN+rVV10": 0.73, "optB88-vdW": 0.72, "RPBE": 0.7, "range": "0.04 eV, 6% of their mean size (0.04 eV without RPBE)"}, "top_above_the_free_molecule_eV": {"rev-vdW-DF2": -2.28, "r²SCAN+rVV10": -2.38, "optB88-vdW": -2.34, "RPBE": -1.12, "range": "1.26 eV, 62% of their mean size (0.10 eV without RPBE)", "signs": "agree"}, "reaction_energy_eV": {"rev-vdW-DF2": 0.65, "r²SCAN+rVV10": 0.67, "optB88-vdW": 0.69, "RPBE": 0.68, "range": "0.04 eV, 6% of their mean size (0.04 eV without RPBE)", "signs": "agree"}, "rates": {"about": "By transition-state theory, at kT/h over the highest in free energy of the top and the two sides, with no tunnelling, diffusion or count of equivalent paths. Where two fragments meet, a constant is per site, and is to be multiplied by both coverages. The adsorbate's atoms vibrate harmonically on a rigid slab, with imaginary modes and those under 50 cm⁻¹ raised to that, which understates the entropy of what is loosely bound.", "°C": [200, 300, 400], "forward": {"rev-vdW-DF2_zero_point_change_to_the_top_eV": -0.01, "rev-vdW-DF2_prefactor_over_the_top_at_300_°C_per_s": "4.0e+12", "log10_rate_constant_per_s": {"rev-vdW-DF2": [5.3, 6.6, 7.5], "r²SCAN+rVV10": [4.9, 6.2, 7.2], "optB88-vdW": [5.0, 6.4, 7.3], "RPBE": [5.2, 6.5, 7.5], "range": [0.4, 0.4, 0.3], "range_without_RPBE": [0.4, 0.4, 0.3]}}, "backward": {"rev-vdW-DF2_zero_point_change_to_the_top_eV": -0.01, "rev-vdW-DF2_prefactor_over_the_top_at_300_°C_per_s": "2.4e+12", "log10_rate_constant_per_s": {"rev-vdW-DF2": [11.9, 12.0, 12.1], "r²SCAN+rVV10": [11.7, 11.9, 12.0], "optB88-vdW": [12.1, 12.2, 12.2], "RPBE": [12.2, 12.2, 12.3], "range": [0.5, 0.3, 0.3], "range_without_RPBE": [0.4, 0.3, 0.2]}}, "from_the_gas": {"about": "Of an ideal gas that is trapped at every collision, and then either leaves or takes this step, on 15 sites a nm².", "collisions_per_site_and_s_at_10_Pa": [6600.0, 6000.0, 5500.0], "log10_chance_per_collision": {"rev-vdW-DF2": [0.0, 0.0, 0.0], "r²SCAN+rVV10": [0.0, 0.0, 0.0], "optB88-vdW": [0.0, 0.0, 0.0], "RPBE": [0.0, 0.0, 0.0], "range": [0.0, 0.0, 0.0], "range_without_RPBE": [0.0, 0.0, 0.0]}}}, "in_rev-vdW-DF2": {"apart": {"ScCl3*": "Sc to 3 Al; Cl to 1 Sc (×3)", "ScCl2*": "Sc to 3 Al and 2 Sc; Cl to 1 Sc (×2)", "Cl*": "Cl to 1 Al and 1 Sc"}, "along_the_path": {"before": {"eV_against_the_top_on_the_structures_mesh": -0.7, "parting_Sc1–Cl2_Å": 2.49, "bonded": "Sc to 3 Al; Cl to 1 Sc (×3)"}, "top": {"eV_against_the_top_on_the_structures_mesh": 0.0, "parting_Sc1–Cl2_Å": 3.6, "bonded": "Sc to 3 Al and 2 Sc; Cl to 1 Al and 1 Sc; Cl to 1 Sc (×2)"}, "after": {"eV_against_the_top_on_the_structures_mesh": -0.05, "parting_Sc1–Cl2_Å": 4.32, "bonded": "Sc to 3 Al and 2 Sc; Cl to 1 Al and 1 Sc; Cl to 1 Sc (×2)"}}, "at_the_top": {"bonds_to_the_slab_Å": {"Sc1–Al(s)": [2.76, 2.85, 2.88], "Sc1–Sc(s)": [3.6, 3.67], "Cl2–Sc(s)": [2.5], "Cl2–Al(s)": [2.67], "Cl3–Sc(s)": [2.64], "Cl4–Sc(s)": [2.63]}, "own_bonds_Å": {"Sc1–Cl3": 2.46, "Sc1–Cl4": 2.45}, "bader_charge_e": -0.78, "bader_charges_e": {"Sc1": 1.46, "Cl2": -0.78, "Cl3": -0.73, "Cl4": -0.73}, "work_function_eV": {"clean": 4.43, "with_it": 4.53}, "d_band_centre_of_the_bonded_atoms_when_clean_eV": 1.95, "largest_move_of_a_slab_atom_Å": 0.35, "wavenumbers_cm-1": "72i 62 65 72 85 107 146 150 199 221 281 306", "structure_Å": "Sc1 0.00 0.00 1.94; Cl2 -3.55 -0.55 2.10; Cl3 1.94 -1.34 2.63; Cl4 -0.15 2.35 2.61; Sc(s) 2.65 -1.79 0.13; Sc(s) -0.13 3.09 0.09; Al(s) -0.21 -1.94 -0.19; Al(s) -1.61 0.72 -0.31; Al(s) 1.44 0.75 -0.29; Sc(s) -3.04 -1.80 -0.01; Al(s) -4.48 0.78 -0.02"}}, "run_times": ["a search for a fragment's poses with the learned potential PET-MAD (68 atoms): 501 s on 16 vCPUs (AMD EPYC).", "a search for a step's saddles with the learned potential PET-MAD (68 atoms): 467 s on 16 vCPUs (AMD EPYC).", "rev-vdW-DF2 search for a saddle and its ends in our DFT code, with the learned potential PET-MAD choosing the steps, 2 runs (68 atoms): 111 to 385 s each on 16 vCPUs (AMD EPYC).", "rev-vdW-DF2 relaxation of a slab in our DFT code (64 atoms): 17 s on 16 vCPUs (AMD EPYC).", "rev-vdW-DF2 single point on a slab in our DFT code, with a search for lower electronic states, 3 runs (64 to 68 atoms): 12 to 159 s each on 16 vCPUs (AMD EPYC).", "r²SCAN+rVV10 single point on a slab in our DFT code, with a search for lower electronic states, 2 runs (64 to 68 atoms): 69 to 80 s each on 16 vCPUs (AMD EPYC).", "optB88-vdW single point on a slab in our DFT code, with a search for lower electronic states, 2 runs (64 to 68 atoms): 29 to 30 s each on 16 vCPUs (AMD EPYC).", "RPBE single point on a slab in our DFT code, with a search for lower electronic states, 2 runs (64 to 68 atoms): 24 to 25 s each on 16 vCPUs (AMD EPYC).", "searches for saddles and their ends with a learned potential, and not DFT (68 atoms): 27 s on one shared H100.", "rev-vdW-DF2 force constants of an adsorbate by finite differences in our DFT code (68 atoms): 232 s on 16 vCPUs (AMD EPYC)."]}